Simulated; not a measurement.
{"fragment": "cyclo[CH(CH2CH3)CH2CH2CH2CH2]", "formula": "C7H14", "face": "Rh(111)", "about": "Part of a network of reactions for the thermal atomic layer deposition of Rh on itself. The slab was cut from the crystal at rev-vdW-DF2's lattice (a = 3.811 Å), and is 6.6 Å thick, with its lowest 50% of atoms held. In rev-vdW-DF2's tests of this slab with Cl, CO and an adatom, a finer k-mesh than the energies' moved an energy of adsorption by up to 0.01 eV (0.6%), a wider cell (where the site was the same) by 0.04 eV (2.1%), and more held layers by 0.06 eV (3.0%), where the percentages are of those energies' mean size. The clean slab has no moment in rev-vdW-DF2, but r²SCAN+rVV10 has a magnetic state that is 3 meV an atom lower, which isn't used.", "method": "Plane-wave PAW DFT. rev-vdW-DF2 made the structures and vibrations, from starts that learned potentials proposed, and r²SCAN+rVV10, optB88-vdW and RPBE are single points on those structures. optB88-vdW is close kin to rev-vdW-DF2, so their agreement shows little, and RPBE has no dispersion, so it binds large fragments too weakly. A star marks what is adsorbed. Each fragment is alone in its cell on a clean face, where a film that grows is crowded and rough. Energies are electronic, with no zero-point energy unless they say so. The slab is Rh64, with its lowest 32 atoms held, in a cell of 1.01 nm² by 25 Å, with a dipole correction. Its k-mesh is 2×2 shifted for structures and 3×3 shifted for energies, which are extrapolated from a Gaussian smearing of 0.2 eV. Each energy had a search for lower electronic states. rev-vdW-DF2's also tested for a magnet, and the other methods have spin only where it found one. Free molecules and solids were relaxed in rev-vdW-DF2 too, in cells and meshes of their own, and each method has one cutoff for them and the slab. Atoms count as bonded within 1.22 times the sum of their covalent radii plus 0.1 Å, and hollows of different stacking aren't told apart. Wavenumbers are with the slab held still, so by the reduced mass the stretch of a bond to one of its atoms is too low, by up to about half where that atom is much the lighter.", "search": "The learned potential PET-MAD relaxed 112 starts, which were made by docking it at random sites. It then tried 96 changes to the lowest. Another learned potential relaxed 144 more starts. DFT relaxed 5 of the proposed structures.", "known_errors": ["Against 9 binding energies of H, O and small molecules on Ru, Rh and Ir, derived from measurements, the mean absolute error was 0.33 eV (29% of the mean size) in rev-vdW-DF2, 0.49 (43%) in r²SCAN+rVV10, 0.33 (29%) in optB88-vdW and 0.29 (25%) in RPBE. In rev-vdW-DF2, all of them were too strong. RPBE's error is mostly that of NH₃ and two alkanes, which it binds too weakly or not at all. In rev-vdW-DF2, 7 differences between them of over 0.2 eV (0.61 on average) were 25% off, and 100% had the right sign. So rev-vdW-DF2 missed our pass mark (0.2 eV and 25%, with differences under 50% off and 85% right in sign). Trends between faces are barely tested. No measured case had a halogen, a precursor or a large ligand, or was on Mo or a compound.", "A random 75 early fragments were searched again, about three times as hard and from another seed. In rev-vdW-DF2 that found a state over 0.1 eV lower (3% of a mean formation energy) in 6 of them, by at most 0.8 eV. The larger ones among them had had about 50 to 65 starts on PET-MAD, where later ones have 112."], "adsorption_energy_eV": {"reaction": "cyclo[CH(CH2CH3)CH2CH2CH2CH2](g) → cyclo[CH(CH2CH3)CH2CH2CH2CH2]*", "rev-vdW-DF2": -0.88, "r²SCAN+rVV10": -1.12, "optB88-vdW": -1.0, "RPBE": 0.46, "range": "1.58 eV, 183% of their mean size (0.24 eV without RPBE)", "signs": "differ, but only by RPBE's"}, "formation_energy_eV": {"reaction": "7 CH4(g) → cyclo[CH(CH2CH3)CH2CH2CH2CH2]* + 7 H2(g)", "rev-vdW-DF2": 3.76, "r²SCAN+rVV10": 4.15, "optB88-vdW": 3.65, "RPBE": 6.12, "range": "2.47 eV, 56% of their mean size (0.50 eV without RPBE)", "signs": "agree"}, "desorption": {"about": "Whole, by detailed balance with an ideal gas, assuming that every collision sticks with no barrier, on 15 sites a nm². It may react sooner. The adsorbate's atoms vibrate harmonically on a rigid slab, with imaginary modes and those under 50 cm⁻¹ raised to that, which understates the entropy of what is loosely bound.", "°C": [200, 300, 400], "rev-vdW-DF2_zero_point_change_on_adsorbing_eV": -0.1, "free_energy_of_adsorption_at_10_Pa_eV": {"rev-vdW-DF2": [0.33, 0.59, 0.84], "r²SCAN+rVV10": [0.09, 0.35, 0.6], "optB88-vdW": [0.2, 0.46, 0.72]}, "log10_rate_constant_per_s": {"rev-vdW-DF2": [7.4, 9.0, 10.2], "r²SCAN+rVV10": [4.8, 6.9, 8.4], "optB88-vdW": [6.1, 7.9, 9.2], "range": [2.6, 2.1, 1.8]}, "unbound_at_this_structure_or_too_weakly_bound_for_a_rate_in": ["RPBE"]}, "in_rev-vdW-DF2": {"bonded": "no bond to the slab", "bonds_to_the_slab_Å": "none, and the nearest contact is 2.03 Å", "own_bonds_Å": {"C1–C5": 1.52, "C5–C8": 1.52, "C8–H9": 1.14, "C8–C10": 1.53, "C10–C13": 1.54, "C13–C16": 1.55, "C8–C19": 1.53, "C16–C19": 1.54}, "bader_charge_e": 0.03, "bader_charges_e": {"C1": 0.02, "C5": 0.05, "C8": 0.04, "C10": 0.03, "C13": 0.03, "C16": 0.02, "C19": 0.03}, "work_function_eV": {"clean": 5.43, "with_it": 4.62}, "largest_move_of_a_slab_atom_Å": 0.02, "wavenumbers_cm-1": "38 46 51 79 89 97 136 140 169 213 245 385 425 524 611 703 740 786 839 879 902 914 929 944 988 1019 1028 1081 1100 1138 1145 1164 1188 1198 1204 1242 1248 1263 1275 1309 1317 1338 1387 1389 1403 1414 1415 1431 1435 2457 2662 2729 2751 2891 2901 2910 2923 2938 2968 2972 2977 2993 3015", "poses_and_their_eV_above_it_on_the_structures_mesh": [["no bond to the slab", 0.0], ["no bond to the slab", 0.02]], "structure_Å": "C1 0.00 0.00 3.38; H2 0.85 0.41 3.95; H3 0.29 0.04 2.30; H4 -0.11 -1.06 3.63; C5 -1.29 0.78 3.62; H6 -1.53 0.76 4.70; H7 -2.13 0.29 3.10; C8 -1.23 2.23 3.17; H9 -1.08 2.22 2.04; C10 -0.09 3.10 3.73; H11 -0.06 2.98 4.83; H12 0.90 2.83 3.34; C13 -0.50 4.54 3.36; H14 -0.06 4.80 2.37; H15 -0.13 5.29 4.07; C16 -2.05 4.52 3.24; H17 -2.54 5.22 3.93; H18 -2.35 4.87 2.22; C19 -2.48 3.06 3.46; H20 -3.33 2.77 2.82; H21 -2.79 2.90 4.50"}, "run_times": ["a search for a fragment's poses with the learned potential PET-MAD (85 atoms): 692 s on 16 vCPUs (Intel Xeon).", "relaxations with a learned potential, and not DFT (85 atoms): 28 s on one shared H100.", "rev-vdW-DF2 relaxation of a slab, 6 runs (64 to 85 atoms): 27 to 705 s each on 16 vCPUs (AMD EPYC, Intel Xeon).", "rev-vdW-DF2 single point on a slab, with a search for lower electronic states, 3 runs (64 to 85 atoms): 18 to 305 s each on 16 vCPUs (AMD EPYC).", "r²SCAN+rVV10 single point on a slab, with a search for lower electronic states, 2 runs (64 to 85 atoms): 101 to 242 s each on 16 vCPUs (AMD EPYC, Intel Xeon).", "optB88-vdW single point on a slab, with a search for lower electronic states, 2 runs (64 to 85 atoms): 40 to 137 s each on 16 vCPUs (AMD EPYC, Intel Xeon).", "RPBE single point on a slab, with a search for lower electronic states, 2 runs (64 to 85 atoms): 29 to 67 s each on 16 vCPUs (AMD EPYC).", "rev-vdW-DF2 force constants of an adsorbate by finite differences in the DFT code, 4 runs (85 atoms): 486 to 613 s each on 16 vCPUs (AMD EPYC)."]}